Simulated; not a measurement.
{"formula": "Sn2P2S6", "space_group": "Pc", "property": "Pockels effect", "method": {"name": "r²SCAN perturbation theory for χ⁽²⁾, the Raman tensors, the Born charges and the vibrations at Γ, in a clamped cell at 0 K and at low optical frequency", "program": "The DFT code, with our own scripts for combining those by Veithen, Gonze and Ghosez's formula", "known_error": "In our tests on ten bulk crystals with gaps over 1.5 eV in r²SCAN, a main entry was typically 16% from the measured one and 0.6 to 1.3 times it, but three or four times off against films of AlN and GaN, and other entries were rougher."}, "notes": ["r is in Voigt's notation, with x along a, y along b and z normal to both. Symmetry gives the entries that aren't listed, and all change sign in the inverted crystal.", "Each largest value is over all polarisations of the light and directions of the field. The field's sense, which isn't given, is the one that makes r positive, and its parts' signs follow that.", "A field E changes the refractive index n by −n³rE/2.", "The electrons' and the ions' parts are given for the six largest entries only.", "Where a cation has a lone pair, as Pb, Bi and Sn can, r²SCAN can greatly overstate the polar distortion, as it did in PbTiO₃ and Sn₂P₂S₆.", "The values leave out spin–orbit coupling.", "The remaining notes are on the crystal's structure and ground state.", "The gap in r²SCAN is typically 20 to 30% too narrow, by our tests."], "caution": "Some of these results are doubtful; see the notes after them.", "values": {"largest_r_pm_per_V": 29.6, "largest_n3r_pm_per_V": 467, "largest_n3r_over_the_permittivity_along_the_field_pm_per_V": 16.9, "of_the_largest_r": {"light_polarised": "along b", "field": "along a", "electrons_part_pm_per_V": 0.71, "ions_part_pm_per_V": 28.9, "clamped_permittivity_along_the_field": 37.2, "vibrations_that_give_most": [{"frequency_cm-1": 32, "part_pm_per_V": 20.6, "kinetic_energy": "79% on Sn and 17% on S"}, {"frequency_cm-1": 46, "part_pm_per_V": 6.82, "kinetic_energy": "80% on Sn and 18% on S"}]}, "of_the_largest_n3r_over_the_permittivity": {"light_polarised": "along b", "field": "at θ = 43° from z and φ = 180° from x", "refractive_index": 2.508, "r_pm_per_V": 19.9, "electrons_part_pm_per_V": 0.88, "ions_part_pm_per_V": 19.0, "clamped_permittivity_along_the_field": 18.6, "vibrations_that_give_most": [{"frequency_cm-1": 32, "part_pm_per_V": 10.4, "kinetic_energy": "79% on Sn and 17% on S"}, {"frequency_cm-1": 57, "part_pm_per_V": 3.02, "kinetic_energy": "82% on Sn and 15% on S"}]}, "r_pm_per_V": {"r21": -29.6, "r51": 10.8, "r33": 7.67, "r42": 6.78, "r62": -5.04, "r31": -3.97, "r11": -3.7, "r13": 3.61, "r53": 2.82, "r23": -0.24}, "electrons_parts_pm_per_V": {"r21": -0.71, "r51": 0.69, "r33": 1.85, "r42": 0.57, "r62": -0.68, "r31": -0.47}, "ions_parts_pm_per_V": {"r21": -28.9, "r51": 10.1, "r33": 5.82, "r42": 6.21, "r62": -4.36, "r31": -3.5}, "refractive_indices_for_light_polarised": {"at θ = 23° from z and φ = 180° from x": 2.488, "along b": 2.508, "at θ = 67° from z and φ = 0° from x": 2.654}}, "measured": ["Measured: refractive index 2.8 (single crystal, at 1313 nm)."], "structure": {"cell": {"a": 6.601, "b": 7.577, "c": 11.885, "beta": 123.88}, "sites": [["Sn", "2a", 0, 0.1042, 0], ["Sn", "2a", 0.4599, 0.3623, 0.5175], ["P", "2a", 0.08, 0.3628, 0.6414], ["P", "2a", 0.3289, 0.1435, 0.7708], ["S", "2a", 0.101, 0.0527, 0.2494], ["S", "2a", 0.3121, 0.4507, 0.1524], ["S", "2a", 0.4889, 0.0681, 0.6723], ["S", "2a", 0.5569, 0.2309, 0.9612], ["S", "2a", 0.8575, 0.2513, 0.4562], ["S", "2a", 0.905, 0.4525, 0.726]], "relaxed_in": "r²SCAN", "starting_structure": "a measured one from the Crystallography Open Database"}, "ground_state": {"method": "r²SCAN", "program": "dft", "energy_above_hull_meV_per_atom": 0, "magnetic_order": "none"}, "notes_on_the_results": {"notes": ["The electrons' response keeps r²SCAN's own gap, which is about 2.4 eV on its k-mesh, though a mesh can miss the band edges. The cell is clamped, as above its acoustic resonances, so the part that a piezoelectric strain adds is left out.", "An error of 0.06 eV/Å² in the force constants could change the largest r by up to about 5.56 pm/V.", "The product n³r is largest for about the same light and field as r.", "An error of 0.06 eV/Å² in the force constants could change the r in the largest n³r over the permittivity by up to about 2.89 pm/V.", "The remaining notes are on the crystal's structure and ground state.", "Its volume ends 8% larger than in the measured structure from which it began, which is beyond the usual error."]}, "run_times": {"this_property": ["r²SCAN DFPT Raman tensors and χ⁽²⁾ with their ground state (20 atoms, 24 k-points, 60-point k-mesh for the density and further k-points of its own for the field's response): 5.5 min on 16 vCPUs (AMD EPYC).", "r²SCAN DFPT Γ-point phonons, permittivity and Born charges with their ground state (20 atoms, 36 k-points, further k-points of its own for the field's response): 2.0 min on 16 vCPUs (AMD EPYC).", "r²SCAN DFPT Γ-point phonons with their ground state (20 atoms, 120 k-points): 4.2 min on 16 vCPUs (AMD EPYC).", "Together these used 3.1 vCPU-hours."]}}